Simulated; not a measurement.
{"formula": "VNiRuAl", "space_group": "F-43m", "property": "Bader charges", "method": {"name": "r²SCAN, with Bader's analysis of the density", "program": "our DFT code", "known_error": "In our tests on over 100 crystals, our DFT code's and VASP's mean charges of an element differed by 0.01 e in the median, and by about 0.3 e at most, in perchlorates, where our DFT code's match a calculation with all the electrons."}, "notes": ["A Bader charge is not an oxidation state: in a salt it's usually smaller, and in an alloy it also counts how the atoms share the space.", "Our own script averages the atoms' charges, and gives any maximum of the density on a bond between two like atoms of a non-metal or metalloid to those atoms.", "Electrons between the atoms, as in an electride, count as an atom's unless the density has a maximum there.", "The remaining notes are on the crystal's structure and ground state.", "r²SCAN can give a metal moments that are too large, or that the real one lacks, and can choose the wrong order."], "values": {"mean_charges_e": {"V": 1.11, "Ni": -0.84, "Ru": -2.14, "Al": 1.87}, "mean_basin_volumes_Å3": {"V": 9.5, "Ni": 14.2, "Ru": 21.6, "Al": 5.7}}, "structure": {"cell": {"a": 5.889}, "sites": [["V", "4a", 0, 0, 0], ["Ni", "4c", 0.25, 0.25, 0.25], ["Ru", "4d", 0.75, 0.75, 0.75], ["Al", "4b", 0.5, 0.5, 0.5]], "relaxed_in": "r²SCAN", "starting_structure": "a calculated one from the Open Quantum Materials Database"}, "ground_state": {"method": "r²SCAN", "program": "our DFT code", "energy_above_hull_meV_per_atom": 65, "magnetic_order": "ferromagnetic"}, "run_times": {"this_property": ["Our DFT code, r²SCAN single point with Bader charges (4 atoms, 16×16×16 k-mesh, spin-polarised): 63 s on 4 vCPUs (Intel Xeon)."]}}